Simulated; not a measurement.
{"formula": "MgO", "space_group": "P6_3mc", "property": "phonon spectrum", "method": {"name": "harmonic phonons by finite displacements in r²SCAN", "program": "The DFT code for the forces and phonopy 4.13 for the interpolation, with our own scripts for the force constants and sums", "known_error": "In our tests of r²SCAN on insulators without moments, the highest optical frequency at Γ, without any longitudinal shift, was typically 1.3% from the measured one (91 crystals) and the entropy at 298 K 1.2% (62), with nine in ten within about 6 and 4%, but one soft polar mode was 30% too low."}, "notes": ["The force constants are from frozen waves at 8 distinct wavevectors, on a superlattice that is at least 12 Å across.", "The LO–TO splitting is from Born charges and ε∞ found by perturbation theory with r²SCAN.", "The optical frequencies at Γ are without the shift of the longitudinal modes.", "The sums over the modes are given whether or not the crystal survives to each temperature, and leave out anharmonicity and thermal expansion.", "An instability between the calculated wavevectors could be missed, as could a weak one to a uniform strain.", "The Debye temperature is that of a Debye spectrum with the same mean frequency, and can lie far from the usual one, which rests on the sound waves.", "The dispersion's lines are in the reciprocal axes of the conventional cell, and run from Γ up to the wave that doubles the primitive cell. A point with * is interpolated, which is least sure for the lowest branches, and can make a real mode imaginary. At ζ = 0 the longitudinal modes have their shift for that direction.", "The remaining notes are on the crystal's structure and ground state.", "The gap in r²SCAN is typically 20 to 30% too narrow, by our tests."], "values": {"has_imaginary_modes": false, "highest_frequency_cm-1": 720, "optical_frequencies_at_gamma_cm-1": [117, 117, 127, 127, 172, 172, 276, 283, 463, 498, 514, 514, 514, 514, 518, 518, 518, 518, 551, 652, 666], "highest_longitudinal_frequency_at_gamma_cm-1": 720, "frequencies_at_zone_boundary_cm-1": {"A": [66, 66, 66, 66, 144, 144, 159, 159, 159, 159, 398, 398, 514, 514, 514, 514, 518, 518, 518, 518, 601, 601, 695, 695], "M": [158, 184, 193, 223, 225, 271, 291, 318, 406, 409, 478, 485, 498, 500, 513, 515, 516, 519, 521, 536, 548, 549, 563, 567], "L": [180, 180, 207, 207, 258, 258, 275, 275, 447, 447, 452, 452, 501, 501, 514, 514, 521, 521, 522, 522, 553, 553, 566, 566]}, "dispersion_cm-1": {"(ζ, 0, 0)": {"ζ = 0": [0, 0, 0, 117, 117, 127, 127, 172, 172, 276, 283, 463, 498, 514, 514, 514, 515, 518, 518, 519, 551, 652, 666, 720], "ζ = 1/8*": [59, 64, 124, 139, 144, 171, 179, 191, 224, 275, 284, 455, 495, 513, 514, 516, 518, 519, 520, 523, 546, 649, 659, 710], "ζ = 1/4": [111, 127, 180, 183, 205, 228, 229, 244, 316, 326, 334, 430, 491, 512, 513, 515, 519, 521, 521, 522, 545, 632, 636, 679], "ζ = 3/8*": [146, 173, 200, 211, 214, 251, 260, 339, 357, 411, 424, 433, 488, 504, 512, 514, 515, 519, 519, 521, 544, 593, 594, 629], "ζ = 1/2": [158, 184, 193, 223, 225, 271, 291, 318, 406, 409, 478, 485, 498, 500, 513, 515, 516, 519, 521, 536, 548, 549, 563, 567]}, "(ζ, ζ, 0)": {"ζ = 0": [0, 0, 0, 117, 117, 127, 127, 172, 172, 276, 283, 463, 498, 514, 514, 514, 515, 518, 518, 519, 551, 652, 666, 720], "ζ = 1/6*": [142, 164, 199, 203, 220, 230, 262, 271, 329, 340, 347, 420, 489, 506, 514, 518, 518, 522, 524, 524, 544, 621, 624, 662], "ζ = 1/4": [178, 206, 226, 246, 273, 302, 334, 344, 357, 412, 415, 423, 485, 496, 506, 514, 518, 525, 532, 533, 542, 567, 569, 595], "ζ = 1/3*": [166, 237, 237, 287, 303, 303, 370, 378, 378, 426, 426, 443, 489, 492, 512, 512, 517, 517, 523, 526, 543, 543, 551, 551], "ζ = 1/2": [158, 184, 193, 223, 225, 271, 291, 318, 406, 409, 478, 485, 498, 500, 513, 515, 516, 519, 521, 536, 548, 549, 563, 567]}, "(0, 0, ζ)": {"ζ = 0": [0, 0, 0, 117, 117, 127, 127, 172, 172, 276, 283, 472, 514, 514, 514, 514, 518, 518, 519, 519, 549, 652, 666, 707], "ζ = 1/8*": [17, 17, 36, 109, 109, 134, 134, 171, 171, 247, 311, 464, 514, 514, 514, 514, 518, 518, 519, 519, 555, 645, 672, 706], "ζ = 1/4*": [34, 34, 73, 96, 96, 144, 144, 169, 169, 213, 342, 447, 514, 514, 514, 514, 518, 518, 518, 518, 569, 632, 681, 704], "ζ = 3/8*": [50, 50, 81, 81, 108, 152, 152, 165, 165, 179, 371, 424, 514, 514, 514, 514, 518, 518, 518, 518, 585, 617, 689, 700], "ζ = 1/2": [66, 66, 66, 66, 144, 144, 159, 159, 159, 159, 398, 398, 514, 514, 514, 514, 518, 518, 518, 518, 601, 601, 695, 695]}}, "density_of_states": {"bin_width_cm-1": 40, "percent_of_modes": [0, 1, 2, 4, 9, 7, 7, 6, 4, 3, 6, 3, 22, 17, 4, 3, 2, 1]}, "mean_frequency_cm-1": 407, "mean_frequency_by_element_cm-1": {"Mg": 363, "O": 452}, "debye_temperature_of_the_mean_frequency_K": 781, "widest_gap_cm-1": 0, "zero_point_energy_meV_per_atom": 75.7, "vibrational_free_energy_meV_per_atom": {"50 K": 76, "100 K": 75, "200 K": 70, "298 K": 58, "600 K": -12, "1000 K": -159}, "vibrational_entropy_J_per_K_mol_atoms": {"50 K": 0.4, "100 K": 2.2, "200 K": 8.3, "298 K": 14.5, "600 K": 29.0, "1000 K": 41.1}, "isochoric_heat_capacity_J_per_K_mol_atoms": {"50 K": 1.1, "100 K": 4.9, "200 K": 13.1, "298 K": 18.0, "600 K": 22.8, "1000 K": 24.1}, "isochoric_specific_heat_at_298_K_J_per_g_K": 0.891, "mean_on_site_force_constant_N_per_m": {"Mg": 220, "O": 213}, "rms_displacement_along_one_axis_at_298_K_Å": {"Mg": 0.075, "O": 0.076}, "rms_displacement_along_one_axis_at_0_K_Å": {"Mg": 0.049, "O": 0.054}, "rms_displacement_by_axis_at_298_K_Å": {"Mg": {"c": 0.076, "perpendicular to c": 0.074}, "O": {"c": 0.077, "perpendicular to c": 0.076}}}, "measured": ["Measured on MgO (Fm-3m): Debye temperature 950 K (from elastic constants, approximate value).", "Measured on MgO (Fm-3m): Debye temperature 945 K (300 K, from elastic constants).", "Measured on MgO (periclase, Fm-3m): Debye temperature 942 K (298 K, from elastic constants, from room-temperature elastic data).", "Measured on MgO (periclase, Fm-3m): heat capacity 8.94 cal/(mol K) (298 K).", "Measured on MgO (periclase, Fm-3m): heat capacity 37.2 J/(mol K) (298 K).", "Measured on MgO (phase not stated): heat capacity 37.4 J/(mol K) (273 to 373 K, mean over 0 to 100 C).", "Measured on MgO (rocksalt, Fm-3m): highest zone-centre phonon 396.5 cm⁻¹ (single crystal, 295 K, infrared reflectance).", "Measured on MgO (rocksalt, Fm-3m): highest zone-centre phonon 396 cm⁻¹ (single crystal, 300 K, infrared spectroscopic ellipsometry).", "Measured on MgO (Fm-3m): standard entropy 26.95 J/(mol K), or 13.47 J/(K·mol of atoms) (298 K, microcrystal).", "Measured on MgO (cubic, Fm-3m): standard entropy 27 J/(mol K), or 13.5 J/(K·mol of atoms).", "Measured on MgO (Fm-3m): standard entropy 26.94 J/(mol K), or 13.47 J/(K·mol of atoms) (298.15 K).", "Measured on MgO (Fm-3m): zone-centre LO phonon 21.52 THz.", "Measured on MgO (NaCl type, Fm-3m): zone-centre LO phonon 718 cm⁻¹.", "Measured on MgO (Fm-3m): zone-centre LO phonon 728 cm⁻¹."], "structure": {"cell": {"a": 3.247, "c": 10.397}, "sites": [["Mg", "2a", 0, 0, 0], ["Mg", "2b", "1/3", "2/3", 0.2486], ["O", "2a", 0, 0, 0.3087], ["O", "2b", "1/3", "2/3", 0.0591]], "relaxed_in": "r²SCAN", "starting_structure": "a calculated one from the Alexandria database"}, "ground_state": {"method": "r²SCAN", "program": "dft", "energy_above_hull_meV_per_atom": 135, "magnetic_order": "none"}, "notes_on_the_results": {"notes": ["The zone's boundary is listed only where a wave doubles the cell. The softest mode there has 61% of its kinetic energy on Mg and 39% on O, and moves the atoms mostly perpendicular to c.", "The spectrum has no gap wider than 6 cm⁻¹.", "The remaining notes are on the crystal's structure and ground state.", "The crystal lies 135 meV per atom above another structure of this formula, a measured one (COD 9006768) in space group Fm-3m."]}, "run_times": {"this_property": ["r²SCAN single point, 30 runs: from 14 s (8 atoms, 192 k-points) to 47 s (16 atoms, 96 k-points) on 4 vCPUs (Intel Xeon), summing to 16 min.", "r²SCAN single point, 28 runs (32 atoms, 48 k-points): 8 to 38 s each on 16 vCPUs, summing to 11 min.", "r²SCAN DFPT permittivity and Born charges with their ground state (8 atoms, 147 k-points, further k-points of its own for the field's response): 20 s on 4 vCPUs (Intel Xeon).", "phonopy, phonon spectrum and thermal properties from given force constants (8 atoms): 3 s on 4 vCPUs (AMD EPYC).", "phonopy, phonon density of states from given force constants (8 atoms): 2 s on 4 vCPUs (AMD EPYC).", "phonopy, phonon dispersion from given force constants (8 atoms): 2 s on 4 vCPUs (AMD EPYC).", "Together these used 4.0 vCPU-hours."]}}